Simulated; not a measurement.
{"formula": "Li2MgCdCl6", "space_group": "R3", "property": "band gap", "method": {"name": "HSE06, without phonons or spin–orbit coupling, but for the values that name the coupling", "program": "dft"}, "notes": ["HSE06's band edges were sought on its k-mesh, at points where the ground state's bands lie at or near their edges, and where its own levels pointed to a narrower gap. So a place that symmetry doesn't fix is usually taken from those bands, and is only rough.", "Coordinates of k are in the reciprocal axes of the conventional cell."], "values": {"band_gap_eV": 5.39, "gap_type": "indirect", "valence_top_at": "near k = (0.29, −0.12, 0.07)", "conduction_bottom_at": "Γ", "least_direct_gap_eV": 5.46, "least_direct_gap_at": "Γ", "band_gap_with_spin_orbit_eV": 5.37}, "structure": {"cell": {"a": 6.401, "c": 17.587}, "sites": [["Li", "3a", 0, 0, 0], ["Li", "3a", 0, 0, 0.495], ["Mg", "3a", 0, 0, 0.6906], ["Cd", "3a", 0, 0, 0.1945], ["Cl", "9b", 0.0097, 0.312, 0.5985], ["Cl", "9b", 0.0153, 0.6723, 0.7618]], "relaxed_in": "r²SCAN", "starting_structure": "a calculated one from the Alexandria database"}, "ground_state": {"method": "r²SCAN", "program": "dft", "energy_above_hull_meV_per_atom": 23, "band_gap_eV": 4.66, "magnetic_order": "none"}, "notes_on_the_results": {"notes": ["At their nearest, the two edges' k-points lie 0.29 Å⁻¹ apart.", "The gap with spin–orbit coupling is HSE06's, less the 0.02 eV that the coupling takes from the gap in r²SCAN on this structure."], "on_the_method": {"known_error": "In our tests on ten ionic halides to which it gave 4 to 6 eV, HSE06 was 1.1 to 2.6 eV narrower than the measured band gap."}}, "run_times": {"this_property": ["HSE06 single point with band energies (10 atoms, 3×3×3 k-mesh, bands at 5 k-points): 28 s on 16 vCPUs (Intel Xeon).", "r²SCAN+SOC single point with band energies (10 atoms, 4×4×4 k-mesh, with a search for the band edges over many further k-points): 29 s on 16 vCPUs (Intel Xeon).", "Together these used 15 vCPU-minutes.", "Of these, the runs added for a study of the band edges with spin–orbit coupling (methods run: r²SCAN+SOC) used 7.7 vCPU-minutes.", "A calculation may also rest on runs that weren't added for it."]}}